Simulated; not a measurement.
{"formula": "In2Ge2O7", "space_group": "Fd-3m", "property": "vacancy", "of": {"defect": "Ge vacancy", "charge": 0}, "method": {"name": "r²SCAN supercell, relaxed in a fixed cell", "program": "dft", "known_error": "In 25 pure metals the vacancy's energy was 0.3 eV from the measured one on average and up to 1.1 eV off, and five vacancies other than O's in compounds with a gap were 0.2 to 1.1 eV too low; no alloy or metallic compound was checked, and of magnetic compounds only two oxides, whose O vacancies were 0.3 and 0.9 eV too high."}, "notes": ["Those differ slightly, which adds to the error of any difference between the runs, and can by itself fail a check.", "It is in a supercell of 132 atoms that repeats every 11.9 Å.", "In the compound the chemical potential of Ge is at most its element's, and wherever it is lower, the vacancy costs less by as much.", "Only the neutral defect was calculated, though in a crystal with a gap a charged one may cost less.", "The remaining notes are on the crystal's structure and ground state.", "The gap of an oxide of Zn, Cd, In or tetravalent Sn in r²SCAN is often half the real one."], "caution": "Some of these results are doubtful; see the notes after them.", "structure": {"origin_choice": 2, "cell": {"a": 9.738}, "sites": [["In", "16c", 0, 0, 0], ["Ge", "16d", 0.5, 0.5, 0.5], ["O", "8a", 0.125, 0.125, 0.125], ["O", "48f", 0.4214, 0.125, 0.125]], "relaxed_in": "r²SCAN", "starting_structure": "a calculated one from the Materials Project"}, "values": {"formation_energy_with_its_atom_put_in_its_element_eV": 9.91, "element_as": "Ge (space group Fd-3m)", "change_of_net_moment_muB": 0.0}, "ground_state": {"method": "r²SCAN", "program": "dft", "energy_above_hull_meV_per_atom": 0, "magnetic_order": "none"}, "notes_on_the_results": {"notes": ["With no atom moved, it would take 14.60 eV in a run without spin, and perhaps far less with spin.", "Relaxing moves the nearest atoms: 6 O by between 0.98 Å inwards and 0.27 Å outwards. That counts only the distance from the site, and the whole move is up to 1.64 Å. The distances that shorten by 0.4 Å or more, to under 3.6 Å, are 2 O–O from 2.80 to 1.42 Å, 2 Ge–O from 3.63 to 2.80 Å, 2 In–O from 5.01 to 3.55 Å, 1 O–O from 2.80 to 2.32 Å, 1 O–O from 3.77 to 2.65 Å and 1 O–O from 3.97 to 3.00 Å.", "The crystal's gap in r²SCAN is 2.07 eV, and the vacancy leaves 4.0 electrons in it, about 0.4 eV above the valence band. Further filled levels lie up to about 0.2 eV above the valence band.", "A learned potential (PET-OMat) gave DFT its first guess. It also pushed the atoms around this vacancy to look for other minima, and the lowest that it reached in that way led DFT to the form that counts. Such a search can miss a still lower one. Five further starting structures for DFT had a new bond or two between the vacancy's anions. Those gave no clearly lower form. Also relaxed: the same site from a starting structure with bonded anions, 0.30 eV higher (its largest move is O's 1.60 Å, its shortest new contact is O–O at 1.43 Å and its highest filled level lies about 0.8 eV above the valence band); the same site from a starting structure with bonded anions, 1.17 eV higher (its largest move is O's 1.26 Å, its shortest new contact is O–O at 1.45 Å and its highest filled level lies about 0.7 eV above the valence band); the same site from a starting structure with bonded anions, 1.30 eV higher (its largest move is O's 1.26 Å, its shortest new contact is O–O at 1.45 Å and its highest filled level lies about 1.2 eV above the valence band); the same site from a starting structure with bonded anions, 1.96 eV higher; the same site from the undistorted crystal, 2.24 eV higher."]}, "run_times": {"this_property": ["The learned potential PET-OMat, relaxations of a supercell with a vacancy (131 atoms, 1 defect position): 1.7 min on 16 vCPUs (AMD EPYC).", "r²SCAN relaxation in a fixed cell, 10 runs (5 k-points): from 47 s (131 atoms, 6 steps) to 3.2 min (131 atoms, 18 steps) on 16 vCPUs (AMD EPYC), summing to 19 min.", "r²SCAN single point, 18 runs (131 atoms): from 24 s (5 k-points) to 3.9 min (5 k-points, spin-polarised) on 16 vCPUs, summing to 24 min.", "r²SCAN single point, 2 runs (22 atoms): 12 s (30 k-points) and 28 s (108 k-points) on 4 vCPUs (AMD EPYC).", "r²SCAN single point (131 atoms, 5 k-points, spin-polarised): 7.5 min on 16 vCPUs (AMD EPYC).", "Together these used 14 vCPU-hours.", "Its runs, timed or not, include those on the perfect crystal, but not any shared ones behind its element's energy."]}}